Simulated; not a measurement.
{"formula": "Mo2Cr3B2", "space_group": "C2/m", "property": "plasma frequency and Fermi velocity", "method": {"name": "r²SCAN", "program": "The DFT code and BoltzTraP2 26.3.1", "known_error": "In our tests on 28 metals, its plasma frequencies missed the measured ones by 13% in the median and were mostly too high, most of all in the magnets Fe and FeSn, at 1.7 and 2.6 times the measured."}, "notes": ["BoltzTraP2 interpolated the bands from 944 irreducible k-points. The sums over the Fermi surface are at 300 K, without spin–orbit coupling. The plasma frequency is Drude's, unscreened. All electrons are taken to have one mean free path λ, which isn't calculated. Correlations that make electrons heavier are left out.", "These are the figures of the magnetic order that is given, and can change much with that order.", "The remaining notes are on the crystal's structure and ground state.", "r²SCAN puts the magnetic metals Cr, Fe and Co too low in energy beside many of their compounds, so one that has been made can seem unstable, most of all where that element is among its competing phases.", "r²SCAN can give a metal moments that are too large, or that the real one lacks, and can choose the wrong order."], "structure": {"cell": {"a": 8.669, "b": 3.049, "c": 5.861, "beta": 97.54}, "sites": [["Mo", "4i", 0.3667, 0, 0.6371], ["Cr", "2a", 0, 0, 0], ["Cr", "4i", 0.32, 0, 0.1434], ["B", "4i", 0.071, 0, 0.6303]], "relaxed_in": "r²SCAN", "starting_structure": "a calculated one from the Alexandria database"}, "values": {"plasma_frequency_eV": 3.02, "rms_fermi_velocity_1e5_m_per_s": 2.86, "resistivity_times_mean_free_path_1e-16_ohm_m2": 16.0, "lowest_plasma_frequency_eV": 2.93, "highest_plasma_frequency_eV": 3.16, "resistivity_times_mean_free_path_along_best_axis_1e-16_ohm_m2": 15.4, "resistivity_times_mean_free_path_along_worst_axis_1e-16_ohm_m2": 16.7}, "ground_state": {"method": "r²SCAN", "program": "dft", "energy_above_hull_meV_per_atom": 74, "magnetic_order": "antiferromagnetic"}, "notes_on_the_results": {"notes": ["The plasma frequency is 3.16 eV at 4° from the normal to the ab plane, 2.98 at 4° from a and 2.93 along b, with a root mean square of 3.02. On their own k-mesh, these sums have 0.47 states per eV and atom at the Fermi level.", "The resistivity times λ is 15.4 × 10⁻¹⁶ Ω m² at 12° from c, 16.1 at 12° from the normal to the bc plane and 16.7 along b, with a harmonic mean of 16.0."]}, "run_times": {"this_property": ["r²SCAN single point with band energies, 6 runs (14 atoms, 560 k-points, spin-polarised): from 34 s (bands at 364 k-points) to 66 s (bands at 320 k-points) on 16 vCPUs (AMD EPYC), summing to 4.2 min.", "BoltzTraP2, band interpolation and Boltzmann transport, 3 runs (14 atoms, 14 bands): from 5 s (144 irreducible k-points) to 9 s (944 irreducible k-points) on 4 vCPUs (AMD EPYC), summing to 20 s.", "Together these used 69 vCPU-minutes."]}}